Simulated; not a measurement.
{"formula": "Ba6BiAs2P", "space_group": "P2_1/c", "property": "band gap", "method": {"name": "HSE06, without phonons or spin–orbit coupling, but for the values that name the coupling", "program": "dft", "known_error": "In our tests on 56 compounds of Tl, Pb or Bi, HSE06 without spin–orbit coupling missed the measured gap by 0.5 eV on average, and was usually too wide."}, "notes": ["The change that spin–orbit coupling makes to the gap is from HSE06 made self-consistent with it.", "In our tests on 16 gaps under 4 eV, HSE06 with the coupling was 0.2 eV narrower than measured on average, and it can be 1 eV narrower in an ionic crystal.", "Coordinates of k are in the reciprocal axes of the conventional cell."], "values": {"band_gap_eV": 1.21, "gap_type": "direct", "valence_top_at": "Γ", "conduction_bottom_at": "Γ", "least_direct_gap_eV": 1.21, "band_gap_with_spin_orbit_eV": 0.97, "gap_type_with_spin_orbit": "indirect, but nearly direct", "least_direct_gap_with_spin_orbit_eV": 1.0}, "structure": {"cell": {"a": 8.336, "b": 8.819, "c": 14.02, "beta": 123.67}, "sites": [["Ba", "4e", 0.1339, 0.16, 0.4561], ["Ba", "4e", 0.2081, 0.7064, 0.3882], ["Ba", "4e", 0.4226, 0.109, 0.2631], ["Bi", "2a", 0, 0, 0], ["As", "4e", 0.2077, 0.0631, 0.7232], ["P", "2d", 0.5, 0, 0.5]], "relaxed_in": "r²SCAN+rVV10", "starting_structure": "a calculated one from the Alexandria database"}, "ground_state": {"method": "r²SCAN+rVV10", "program": "dft", "energy_above_hull_meV_per_atom": 106, "band_gap_eV": 0.94, "band_gap_with_spin_orbit_eV": 0.78, "magnetic_order": "none"}, "notes_on_the_results": {"notes": ["The valence bands are as high at the zone-boundary point k = (0.5, 0.5, −0.5), to within 0.01 eV.", "The coupling changes the ground state's gap by at most a third, and on average narrows its direct gaps by under a third of the least one, so the bands are taken not to be inverted by it."]}, "run_times": {"this_property": ["HSE06 single point with band energies, 3 runs (20 atoms, bands at 8 k-points): from 23 s (6 k-points) to 44 s (12 k-points) on 32 vCPUs (AMD EPYC), summing to 1.7 min.", "HSE06+SOC single point with band energies (20 atoms, 12 k-points, bands at 1 k-point): 2.4 min on 32 vCPUs (AMD EPYC).", "Together these used 2.2 vCPU-hours."]}}